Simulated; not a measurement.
{"formula": "Mg8PdCu2", "space_group": "C2/m", "property": "plasma frequency and Fermi velocity", "method": {"name": "r²SCAN", "program": "The DFT code and BoltzTraP2 26.3.1", "known_error": "In our tests on 28 metals, its plasma frequencies missed the measured ones by 13% in the median and were mostly too high, most of all in the magnets Fe and FeSn, at 1.7 and 2.6 times the measured."}, "notes": ["BoltzTraP2 interpolated the bands from 13394 irreducible k-points. The sums over the Fermi surface are at 300 K, without spin–orbit coupling. The plasma frequency is Drude's, unscreened. All electrons are taken to have one mean free path λ, which isn't calculated. Correlations that make electrons heavier are left out."], "values": {"plasma_frequency_eV": 6.3, "rms_fermi_velocity_1e5_m_per_s": 9.25, "resistivity_times_mean_free_path_1e-16_ohm_m2": 12.0, "lowest_plasma_frequency_eV": 5.53, "highest_plasma_frequency_eV": 6.73, "resistivity_times_mean_free_path_along_best_axis_1e-16_ohm_m2": 10.9, "resistivity_times_mean_free_path_along_worst_axis_1e-16_ohm_m2": 14.9}, "structure": {"cell": {"a": 15.043, "b": 4.517, "c": 6.494, "beta": 112.42}, "sites": [["Mg", "4i", 0.1027, 0, 0.4466], ["Mg", "4i", 0.1683, 0, 0.9385], ["Mg", "4i", 0.3138, 0, 0.7315], ["Mg", "4i", 0.4749, 0, 0.225], ["Pd", "2a", 0, 0, 0], ["Cu", "4i", 0.3174, 0, 0.3233]], "relaxed_in": "r²SCAN", "starting_structure": "a calculated one from the Alexandria database"}, "ground_state": {"method": "r²SCAN", "program": "dft", "energy_above_hull_meV_per_atom": 56, "magnetic_order": "none"}, "notes_on_the_results": {"notes": ["The plasma frequency is 6.73 eV at 10° from c, 6.58 along b and 5.53 at 10° from the normal to the bc plane, with a root mean square of 6.30. On their own k-mesh, these sums have 0.33 states per eV and atom at the Fermi level.", "The resistivity times λ is 10.9 × 10⁻¹⁶ Ω m² at 4° from c, 11.0 along b and 14.9 at 4° from the normal to the bc plane, with a harmonic mean of 12.0."]}, "run_times": {"this_property": ["r²SCAN single point with band energies, 25 runs (11 atoms, 243 k-points): from 10 s (bands at 102 k-points) to 61 s (bands at 1,339 k-points) on 16 vCPUs (AMD EPYC), summing to 9.9 min.", "BoltzTraP2, band interpolation and Boltzmann transport, 4 runs (11 atoms, 7 bands): from 15 s (102 irreducible k-points) to 47 s (2,071 irreducible k-points) on 4 vCPUs (AMD EPYC), summing to 1.9 min.", "BoltzTraP2, band interpolation and Boltzmann transport, 2 runs (11 atoms, 7 bands): 4.4 min (6,344 irreducible k-points) and 21 min (13,394 irreducible k-points) on 32 vCPUs (AMD EPYC).", "Together these used 16 vCPU-hours."]}}